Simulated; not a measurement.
{"series": "The Bi–Rh system: Hall coefficients", "what_changes": "the structure, and the share of Rh where the formulas differ", "about": "These values are gathered from the members' own records, and the series may have further members that aren't given here. A pair of members is compared in the methods that have both. The methods disagree on it if two put it in opposite orders, each by more than any stated margin, and it's otherwise too close to tell if one is within that margin. Signs are counted likewise. A percentage is null where the mean size is within the margin. Agreement between methods doesn't show that they're right.", "quantities": [{"quantity": "the mean weak-field Hall coefficient at 295 K, for equal mean free paths, in 1e-10 m³/C", "methods_and_checks": ["Plane-wave PAW DFT, on perfect crystals at zero pressure, some of which may really be disordered, or stable only at another pressure or temperature. The main method is r²SCAN. Every method takes the main one's 0 K lattice. The transport is semiclassical, and the scattering isn't calculated: all states are assumed to have equal paths. The mean is a third of the Hall tensor's trace, and is negative for electrons. Our Hall coefficients missed their lab check, which was fixed beforehand for equal paths. In 15 nonmagnetic compounds at room temperature, two of them silicides and none an aluminide, the main method's differed from the measured ones by a median 59%, with one sign wrong, and 5 of 14 elements' signs were wrong too. For equal times the compounds' differed by 57%, with no sign wrong. With the phonons' own scattering they differed by 39%, with no sign wrong, in the 14 that gave a value. Most of the measurements are of films or were read off figures, and three doubtful ones were left out. Other studies of three of our worst misses, which we looked for only afterwards, differ from those used by up to tenfold and lie nearer to ours, so these figures may overstate our errors up to twofold."], "members": [{"member": "RhBi3 (Pnma)", "note": "Dispersion may matter to its structure, and was left out, so any weakly bound layers or chains may lie too far apart. The mean Hall coefficient's sign depends on the scattering: r²SCAN's for equal paths is the opposite of that for equal times, and so may be wrong. In r²SCAN its ρλ differs 2.1-fold between directions, so a polycrystal's Hall coefficient can lie far from this mean.", "r²SCAN": 2.52, "PBEsol": 2.54, "LAK": 2.08, "HSE06": 2.44, "r²SCAN with spin–orbit coupling": 0.682}, {"member": "RhBi2 (P-1)", "note": "Dispersion may matter to its structure, and was left out, so any weakly bound layers or chains may lie too far apart. For a field along at least one axis, the Hall coefficient's sign depends on the scattering. In r²SCAN its bands' parts of the mean Hall coefficient for equal paths nearly cancel, so unequal scattering could change even its sign.", "r²SCAN": 9.45, "PBEsol": 8.87, "LAK": 13.3, "HSE06": 22.0, "r²SCAN with spin–orbit coupling": 43.8}, {"member": "RhBi2 (P2_1/c)", "note": "In r²SCAN with spin–orbit coupling its Fermi surface is small, so a slight shift of its bands or slight doping could change these values greatly. In r²SCAN its bands' parts of the mean Hall coefficient for equal paths nearly cancel, so unequal scattering could change even its sign. In r²SCAN its ρλ differs 2.7-fold between directions, so a polycrystal's Hall coefficient can lie far from this mean.", "r²SCAN": -12.3, "PBEsol": -8.49, "LAK": -12.3, "HSE06": -18.2, "r²SCAN with spin–orbit coupling": 47.7}, {"member": "RhBi (P6_3/mmc)", "note": "In HSE06 the program warned of a possible lower state, with a gap or unpaired spins, though true metals can get that warning too. None was searched for. Its lattice has imaginary harmonic phonons at 295 K in r²SCAN, PBEsol and RPBE, of up to 4.6i meV. Whether the real crystal keeps this structure wasn't calculated. The mean Hall coefficient's sign depends on the scattering: r²SCAN's for equal paths is the opposite of that for equal times, and so may be wrong. In r²SCAN its bands' parts of the mean Hall coefficient for equal paths nearly cancel, so unequal scattering could change even its sign.", "r²SCAN": -0.049, "PBEsol": 0.05, "LAK": -0.001, "HSE06": 0.246, "r²SCAN with spin–orbit coupling": -0.017}], "agreement": {"margin": 0.05, "all methods": {"on_each_member's_sign": {"agree": 2, "disagree": 1, "too_close_to_tell": 1}, "on_each_pair's_order": {"agree": 3, "disagree": 3}}, "PBEsol against r²SCAN": {"on_each_member's_sign": {"agree": 3, "disagree": 0, "too_close_to_tell": 1}, "on_each_pair's_order": {"agree": 6, "disagree": 0}, "mean_difference": 0.837, "mean_absolute_difference_as_percent_of_the_mean_size": 18.5, "mean_absolute_difference_in_changes_between_members_as_percent_of_their_mean_size": 19.5}, "LAK against r²SCAN": {"on_each_member's_sign": {"agree": 3, "disagree": 0, "too_close_to_tell": 1}, "on_each_pair's_order": {"agree": 6, "disagree": 0}, "mean_difference": 0.865, "mean_absolute_difference_as_percent_of_the_mean_size": 17.8, "mean_absolute_difference_in_changes_between_members_as_percent_of_their_mean_size": 19.0}, "HSE06 against r²SCAN": {"on_each_member's_sign": {"agree": 3, "disagree": 0, "too_close_to_tell": 1}, "on_each_pair's_order": {"agree": 6, "disagree": 0}, "mean_difference": 1.72, "mean_absolute_difference_as_percent_of_the_mean_size": 77.4, "mean_absolute_difference_in_changes_between_members_as_percent_of_their_mean_size": 82.2}, "r²SCAN with spin–orbit coupling against r²SCAN": {"on_each_member's_sign": {"agree": 2, "disagree": 1, "too_close_to_tell": 1}, "on_each_pair's_order": {"agree": 3, "disagree": 3}, "mean_difference": 23.1, "mean_absolute_difference_as_percent_of_the_mean_size": 395.7, "mean_absolute_difference_in_changes_between_members_as_percent_of_their_mean_size": 324.1}}}, {"quantity": "the mean weak-field Hall coefficient at 295 K, for equal relaxation times, in 1e-10 m³/C", "methods_and_checks": ["Plane-wave PAW DFT, on perfect crystals at zero pressure, some of which may really be disordered, or stable only at another pressure or temperature. The main method is r²SCAN. Every method takes the main one's 0 K lattice. The transport is semiclassical, and the scattering isn't calculated: all states are assumed to have equal times. The mean is a third of the Hall tensor's trace, and is negative for electrons. Our Hall coefficients missed their lab check, which was fixed beforehand for equal paths. In 15 nonmagnetic compounds at room temperature, two of them silicides and none an aluminide, the main method's differed from the measured ones by a median 59%, with one sign wrong, and 5 of 14 elements' signs were wrong too. For equal times the compounds' differed by 57%, with no sign wrong. With the phonons' own scattering they differed by 39%, with no sign wrong, in the 14 that gave a value. Most of the measurements are of films or were read off figures, and three doubtful ones were left out. Other studies of three of our worst misses, which we looked for only afterwards, differ from those used by up to tenfold and lie nearer to ours, so these figures may overstate our errors up to twofold."], "members": [{"member": "RhBi3 (Pnma)", "note": "Dispersion may matter to its structure, and was left out, so any weakly bound layers or chains may lie too far apart. The mean Hall coefficient's sign depends on the scattering: r²SCAN's for equal paths is the opposite of that for equal times, and so may be wrong. In r²SCAN its ρλ differs 2.1-fold between directions, so a polycrystal's Hall coefficient can lie far from this mean.", "r²SCAN": -0.313, "PBEsol": 0.275, "LAK": -0.879, "HSE06": -0.483, "r²SCAN with spin–orbit coupling": -1.43}, {"member": "RhBi2 (P-1)", "note": "Dispersion may matter to its structure, and was left out, so any weakly bound layers or chains may lie too far apart. For a field along at least one axis, the Hall coefficient's sign depends on the scattering. In r²SCAN its bands' parts of the mean Hall coefficient for equal paths nearly cancel, so unequal scattering could change even its sign.", "r²SCAN": 6.87, "PBEsol": 5.64, "LAK": 11.6, "HSE06": 18.6, "r²SCAN with spin–orbit coupling": 13.7}, {"member": "RhBi2 (P2_1/c)", "note": "In r²SCAN with spin–orbit coupling its Fermi surface is small, so a slight shift of its bands or slight doping could change these values greatly. In r²SCAN its bands' parts of the mean Hall coefficient for equal paths nearly cancel, so unequal scattering could change even its sign. In r²SCAN its ρλ differs 2.7-fold between directions, so a polycrystal's Hall coefficient can lie far from this mean.", "r²SCAN": -0.609, "PBEsol": 0.347, "LAK": -1.43, "HSE06": 2.06, "r²SCAN with spin–orbit coupling": -58.0}, {"member": "RhBi (P6_3/mmc)", "note": "In HSE06 the program warned of a possible lower state, with a gap or unpaired spins, though true metals can get that warning too. None was searched for. Its lattice has imaginary harmonic phonons at 295 K in r²SCAN, PBEsol and RPBE, of up to 4.6i meV. Whether the real crystal keeps this structure wasn't calculated. The mean Hall coefficient's sign depends on the scattering: r²SCAN's for equal paths is the opposite of that for equal times, and so may be wrong. In r²SCAN its bands' parts of the mean Hall coefficient for equal paths nearly cancel, so unequal scattering could change even its sign.", "r²SCAN": 0.615, "PBEsol": 0.619, "LAK": 0.707, "HSE06": 0.61, "r²SCAN with spin–orbit coupling": 0.454}], "agreement": {"margin": 0.05, "all methods": {"on_each_member's_sign": {"agree": 2, "disagree": 2}, "on_each_pair's_order": {"agree": 4, "disagree": 2}}, "PBEsol against r²SCAN": {"on_each_member's_sign": {"agree": 2, "disagree": 2}, "on_each_pair's_order": {"agree": 5, "disagree": 1}, "mean_difference": 0.0795, "mean_absolute_difference_as_percent_of_the_mean_size": 33.0, "mean_absolute_difference_in_changes_between_members_as_percent_of_their_mean_size": 30.6}, "LAK against r²SCAN": {"on_each_member's_sign": {"agree": 4, "disagree": 0}, "on_each_pair's_order": {"agree": 6, "disagree": 0}, "mean_difference": 0.859, "mean_absolute_difference_as_percent_of_the_mean_size": 73.9, "mean_absolute_difference_in_changes_between_members_as_percent_of_their_mean_size": 74.1}, "HSE06 against r²SCAN": {"on_each_member's_sign": {"agree": 3, "disagree": 1}, "on_each_pair's_order": {"agree": 4, "disagree": 2}, "mean_difference": 3.56, "mean_absolute_difference_as_percent_of_the_mean_size": 173.4, "mean_absolute_difference_in_changes_between_members_as_percent_of_their_mean_size": 164.2}, "r²SCAN with spin–orbit coupling against r²SCAN": {"on_each_member's_sign": {"agree": 4, "disagree": 0}, "on_each_pair's_order": {"agree": 6, "disagree": 0}, "mean_difference": -13.0, "mean_absolute_difference_as_percent_of_the_mean_size": 779.1, "mean_absolute_difference_in_changes_between_members_as_percent_of_their_mean_size": 828.7}}}, {"quantity": "the transverse magnetoresistance at 295 K, in 10 T and for a path of 10 nm, in %", "methods_and_checks": ["Plane-wave PAW DFT, on perfect crystals at zero pressure, some of which may really be disordered, or stable only at another pressure or temperature. The main method is r²SCAN. Every method takes the main one's 0 K lattice. The transport is semiclassical, and the scattering isn't calculated: all states are assumed to have equal paths. It's a mean over three axes at right angles, and has no lab check."], "members": [{"member": "RhBi3 (Pnma)", "note": "Dispersion may matter to its structure, and was left out, so any weakly bound layers or chains may lie too far apart.", "r²SCAN": 2.2, "PBEsol": 2.1, "LAK": 2.2, "HSE06": 2.2, "r²SCAN with spin–orbit coupling": 2.6}, {"member": "RhBi2 (P-1)", "note": "Dispersion may matter to its structure, and was left out, so any weakly bound layers or chains may lie too far apart.", "r²SCAN": 6.0, "PBEsol": 5.4, "LAK": 6.4, "HSE06": 6.5, "r²SCAN with spin–orbit coupling": 2.9}, {"member": "RhBi2 (P2_1/c)", "note": "In r²SCAN with spin–orbit coupling its Fermi surface is small, so a slight shift of its bands or slight doping could change these values greatly.", "r²SCAN": 2.7, "PBEsol": 3.2, "LAK": 2.7, "HSE06": 2.6, "r²SCAN with spin–orbit coupling": 5.1}, {"member": "RhBi (P6_3/mmc)", "note": "In HSE06 the program warned of a possible lower state, with a gap or unpaired spins, though true metals can get that warning too. None was searched for. Its lattice has imaginary harmonic phonons at 295 K in r²SCAN, PBEsol and RPBE, of up to 4.6i meV. Whether the real crystal keeps this structure wasn't calculated.", "r²SCAN": 1.1, "PBEsol": 1.1, "LAK": 1.1, "HSE06": 1.1, "r²SCAN with spin–orbit coupling": 1.0}], "agreement": {"margin": 0.01, "all methods": {"on_each_member's_sign": {"agree": 4, "disagree": 0}, "on_each_pair's_order": {"agree": 5, "disagree": 1}}, "PBEsol against r²SCAN": {"on_each_member's_sign": {"agree": 4, "disagree": 0}, "on_each_pair's_order": {"agree": 6, "disagree": 0}, "mean_difference": -0.05, "mean_absolute_difference_as_percent_of_the_mean_size": 10.0, "mean_absolute_difference_in_changes_between_members_as_percent_of_their_mean_size": 22.4}, "LAK against r²SCAN": {"on_each_member's_sign": {"agree": 4, "disagree": 0}, "on_each_pair's_order": {"agree": 6, "disagree": 0}, "mean_difference": 0.1, "mean_absolute_difference_as_percent_of_the_mean_size": 3.3, "mean_absolute_difference_in_changes_between_members_as_percent_of_their_mean_size": 7.9}, "HSE06 against r²SCAN": {"on_each_member's_sign": {"agree": 4, "disagree": 0}, "on_each_pair's_order": {"agree": 6, "disagree": 0}, "mean_difference": 0.1, "mean_absolute_difference_as_percent_of_the_mean_size": 5.0, "mean_absolute_difference_in_changes_between_members_as_percent_of_their_mean_size": 11.8}, "r²SCAN with spin–orbit coupling against r²SCAN": {"on_each_member's_sign": {"agree": 4, "disagree": 0}, "on_each_pair's_order": {"agree": 5, "disagree": 1}, "mean_difference": -0.1, "mean_absolute_difference_as_percent_of_the_mean_size": 50.0, "mean_absolute_difference_in_changes_between_members_as_percent_of_their_mean_size": 111.8}}}]}